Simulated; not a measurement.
{"material": "amorphous SiO₂/largely crystalline HfO₂ with an oxide layer of 50% In and 50% Sr", "family": "dipole layers between amorphous silica and largely crystalline hafnia", "design": {"dopant": "Sr", "codopant": "In", "share": 50}, "added_cations_1e14_per_cm2": {"In": 3.63, "Sr": 3.63}, "method": "Learned potentials made this structure. NEP89 quenched the two films, and PET-MAD relaxed them, and then, with every mass set to 25 u, melted the middle of the stack at 5000 K, held it at 3200 K for 4.5 ps, cooled it to 1400 K in 9 ps and then to 100 K, and relaxed it. r²SCAN at 500 eV (PAW, Γ point, dipole correction) then relaxed it for up to 12 steps, towards 0.12 eV/Å. Atoms tagged 0 stayed where the potentials put them, and those tagged 2 moved as one body. The undoped stacks' and crystalline oxides' values were calculated beforehand in the DFT code, with the same PAW files. A threshold shift is the vacuum step of a blank, which is the same stack with a layer of HfO₂, less this stack's.", "check_against_measurements": "This method missed its check: for six elements, differences between mean shifts were 0.32 V off, where 0.25 was allowed and predicting no change gives 0.44. That supports a large change's direction, and not its size. The other quantities are unchecked. No measured shift was compared for In. Measured with Sr alone, in other stacks: the most negative of five caps of unknown dose (Kirsch et al., Applied Physics Letters, 2008), whose shifts were 0.25 to 0.6 V in size (Sivasubramani et al., VLSI Symposium 2007).", "limits": "There is no silicon channel, gate metal or fixed charge, and the layer was put at the interface by hand. The potentials have no explicit long-range electrostatics. PET-MAD's energies favour large dipoles more than r²SCAN's do, so it probably exaggerates differences between layers. The slab's free faces can set its gap. The melt's height is fixed by an assumed volume for each oxide, which the added thickness mostly repeats.", "note": "This is one small glass. Its step scatters from glass to glass by 0.6 to 1.2 V, depending on the layer, so only the mean of many is a prediction. A state's shares are as the DFT code divides it among the atoms, and another division would give other shares.", "zero_of_the_shifts": "The blank only adds HfO₂ to HfO₂, which should shift nothing, yet its vacuum step lies 0.26 ± 0.05 V from that of the stack with no layer, for an unknown cause. So the zero of these shifts is unsure by about that much, and those from the blank were mostly more negative than the measured ones.", "threshold_shift_of_all_cells_V": {"mean": -0.814, "standard_error": 0.07, "cells": 127, "mean_from_the_stack_with_no_layer": -0.549}, "r2SCAN": {"vacuum_step_hafnia_less_silica_eV": 0.122, "slab_gap_eV": 2.959, "highest_filled_state_shares": {"O": 0.95, "Si": 0.0, "Hf": 0.05, "In": 0.0, "Sr": 0.0}, "lowest_empty_state_shares": {"O": 0.56, "Si": 0.07, "Hf": 0.02, "In": 0.33, "Sr": 0.03}, "threshold_shift_V": -1.398, "largest_force_left_eV_per_angstrom": 0.055, "dopants": {"In": {"effective_coordination_number": 4.72, "oxygen_bond_angstrom": 2.111, "share_of_its_oxygens_on_Si": 0.56, "share_of_its_oxygens_on_Hf": 0.39}, "Sr": {"effective_coordination_number": 4.99, "oxygen_bond_angstrom": 2.495, "share_of_its_oxygens_on_Si": 0.55, "share_of_its_oxygens_on_Hf": 0.4}}, "Si_O_Si_bridges": 40, "oxygens_on_one_Si": 16, "O_O_bonds": 0}, "structure_from_the_learned_potentials": {"cell_angstrom": [10.5, 10.5, 29.0], "elements": "O O O O O O Si O Si Si Si O O O O O Si Si Si O O O O O O Si Si Si O O O Si O O O O Si O O O O Si O O O O Si Si O O Si Si O O Si O O O O O Si Si Si Si O O O Si O O O Si O O Hf O O Hf Hf Hf O O O Hf O O O O Hf O O O Hf O O Hf O O O O Hf O Hf O O Hf O O O O O O Hf Hf Hf O Hf Hf O O O Hf Hf O Hf O O O Hf O Hf O O O O O O O O Hf Hf O O Hf In O O O O In O O Sr Sr Sr O O In O In O Sr", "tags": "010001100100101110101101100111011110100001101111011100001100000110101010222211121121122122122121222111221222211122111111122211121211212121222211111111111111111111", "positions_angstrom": [[2.609, 7.785, 8.245], [4.608, 3.303, 12.271], [5.663, 5.964, 8.462], [4.306, 8.141, 6.296], [8.296, 1.01, 6.133], [9.057, 1.162, 12.336], [10.416, 0.277, 12.372], [8.242, 5.737, 7.457], [5.286, 4.387, 8.395], [1.659, 3.741, 16.671], [10.488, 8.053, 6.41], [6.395, 3.799, 7.386], [2.192, 4.327, 10.028], [2.153, 3.563, 5.676], [5.321, 3.956, 9.913], [1.519, 9.962, 8.867], [9.918, 4.924, 11.718], [8.825, 5.439, 5.97], [1.284, 8.36, 9.001], [3.838, 4.085, 7.733], [4.872, 1.444, 10.164], [2.345, 8.291, 13.331], [0.274, 1.742, 5.966], [1.302, 2.298, 17.369], [7.336, 8.264, 12.098], [6.728, 1.001, 6.463], [0.624, 3.317, 6.211], [6.165, 9.391, 11.947], [7.664, 6.996, 9.743], [10.477, 10.363, 10.774], [6.477, 1.127, 8.091], [5.656, 0.309, 9.264], [6.594, 5.711, 11.793], [7.006, 2.554, 11.397], [7.454, 2.233, 13.994], [6.797, 8.0, 7.48], [0.909, 3.652, 9.392], [1.538, 8.068, 5.892], [9.853, 0.628, 8.161], [2.889, 5.972, 6.221], [6.051, 10.086, 6.039], [3.884, 7.8, 13.253], [0.767, 5.423, 12.477], [4.785, 4.361, 5.316], [6.414, 9.981, 10.442], [0.966, 2.035, 9.71], [5.44, 2.746, 11.0], [0.426, 0.558, 9.384], [9.567, 6.902, 5.672], [10.114, 4.306, 10.226], [8.158, 2.456, 12.555], [7.608, 6.847, 11.356], [9.976, 4.324, 5.641], [4.895, 9.647, 8.361], [7.15, 6.618, 8.274], [6.222, 2.207, 5.479], [4.608, 8.113, 14.643], [1.355, 7.684, 10.449], [7.487, 4.775, 5.207], [0.604, 3.731, 7.765], [3.409, 4.463, 6.199], [5.507, 8.925, 7.042], [6.265, 3.812, 5.766], [6.428, 1.01, 14.426], [4.71, 8.614, 12.033], [0.049, 7.833, 8.062], [9.153, 6.413, 11.746], [2.859, 7.511, 6.661], [10.242, 9.341, 13.182], [9.984, 9.557, 6.061], [9.052, 3.828, 12.562], [9.77, 0.587, 6.554], [8.876, 3.632, 21.779], [1.883, 8.883, 21.786], [7.126, 10.296, 22.264], [3.626, 1.237, 23.793], [0.218, 4.768, 20.09], [3.619, 6.106, 18.545], [1.797, 3.356, 19.746], [5.378, 2.384, 23.367], [6.254, 0.023, 13.094], [8.777, 1.992, 18.104], [3.632, 8.928, 23.744], [0.03, 0.786, 18.184], [3.665, 7.471, 20.0], [1.88, 6.161, 21.976], [7.129, 6.487, 23.788], [10.455, 7.489, 19.522], [7.128, 5.046, 22.262], [1.879, 3.633, 21.781], [9.013, 4.912, 18.173], [5.381, 3.63, 21.78], [3.628, 10.296, 22.267], [9.732, 7.477, 16.797], [8.878, 8.881, 21.782], [8.835, 9.135, 16.206], [0.13, 6.487, 23.79], [5.377, 0.909, 21.978], [7.129, 1.238, 23.788], [3.821, 10.274, 16.375], [0.146, 6.058, 17.894], [3.524, 2.295, 19.511], [8.877, 2.384, 23.364], [3.63, 3.679, 23.738], [1.971, 7.189, 18.067], [1.88, 7.632, 23.368], [1.879, 0.911, 21.978], [0.128, 1.239, 23.791], [3.63, 6.485, 23.789], [7.057, 2.244, 19.979], [5.929, 4.803, 15.269], [5.026, 4.653, 17.956], [0.128, 10.298, 22.266], [3.629, 5.046, 22.262], [8.82, 8.604, 19.768], [0.178, 2.211, 19.752], [5.391, 3.475, 19.631], [5.358, 8.949, 16.296], [3.898, 6.219, 12.816], [3.671, 9.961, 20.078], [7.161, 8.05, 16.054], [5.379, 7.633, 23.364], [1.878, 2.384, 23.366], [0.128, 8.929, 23.742], [5.413, 8.585, 19.679], [7.161, 7.551, 19.441], [7.066, 4.7, 20.095], [8.878, 0.908, 21.976], [1.812, 8.662, 19.604], [5.377, 8.881, 21.779], [7.128, 0.893, 18.554], [5.564, 2.086, 17.875], [5.379, 6.158, 21.974], [1.754, 10.131, 18.231], [7.126, 8.93, 23.738], [3.657, 4.789, 20.174], [7.128, 3.68, 23.74], [6.988, 0.069, 15.656], [0.126, 3.68, 23.737], [0.128, 5.048, 22.263], [8.879, 7.633, 23.367], [8.879, 6.16, 21.976], [0.026, 10.016, 20.073], [8.859, 3.541, 19.613], [0.609, 7.614, 12.388], [1.137, 1.131, 12.985], [2.147, 4.577, 18.068], [8.669, 9.839, 18.091], [0.527, 4.789, 16.244], [4.907, 3.261, 16.188], [2.856, 3.544, 15.592], [7.153, 10.063, 20.192], [3.478, 6.227, 10.326], [2.222, 3.357, 12.977], [7.046, 5.989, 17.3], [5.678, 9.92, 18.168], [10.292, 0.03, 16.219], [3.699, 0.63, 18.256], [5.055, 1.738, 14.79], [5.518, 4.965, 13.343], [4.924, 7.494, 17.724], [1.862, 10.235, 14.983]]}, "structure_after_r2SCAN": {"cell_angstrom": [10.5, 10.5, 29.0], "elements": "O O O O O O Si O Si Si Si O O O O O Si Si Si O O O O O O Si Si Si O O O Si O O O O Si O O O O Si O O O O Si Si O O Si Si O O Si O O O O O Si Si Si Si O O O Si O O O Si O O Hf O O Hf Hf Hf O O O Hf O O O O Hf O O O Hf O O Hf O O O O Hf O Hf O O Hf O O O O O O Hf Hf Hf O Hf Hf O O O Hf Hf O Hf O O O Hf O Hf O O O O O O O O Hf Hf O O Hf In O O O O In O O Sr Sr Sr O O In O In O Sr", "tags": "010001100100101110101101100111011110100001101111011100001100000110101010222211121121122122122121222111221222211122111111122211121211212121222211111111111111111111", "positions_angstrom": [[2.609, 7.785, 8.245], [4.451, 3.235, 12.147], [5.663, 5.964, 8.462], [4.306, 8.141, 6.296], [8.296, 1.01, 6.133], [8.834, 0.944, 12.365], [10.187, 0.058, 12.321], [8.242, 5.737, 7.457], [5.286, 4.387, 8.395], [1.437, 3.535, 16.219], [10.488, 8.053, 6.41], [6.395, 3.799, 7.386], [2.099, 4.189, 10.052], [2.153, 3.563, 5.676], [5.307, 3.883, 9.871], [1.499, 9.938, 8.966], [9.778, 4.782, 11.705], [8.825, 5.439, 5.97], [1.27, 8.332, 9.025], [3.838, 4.085, 7.733], [4.784, 1.373, 10.112], [2.237, 8.278, 13.155], [0.274, 1.742, 5.966], [1.15, 2.088, 16.934], [7.228, 8.168, 12.054], [6.728, 1.001, 6.463], [0.624, 3.317, 6.211], [6.075, 9.295, 11.84], [7.706, 6.99, 9.717], [10.222, 10.209, 10.705], [6.477, 1.127, 8.091], [5.654, 0.292, 9.249], [6.424, 5.665, 11.604], [6.897, 2.438, 11.365], [7.273, 2.122, 13.966], [6.797, 8.0, 7.48], [0.8, 3.573, 9.401], [1.538, 8.068, 5.892], [9.853, 0.628, 8.161], [2.889, 5.972, 6.221], [6.051, 10.086, 6.039], [3.742, 7.728, 12.97], [0.644, 5.261, 12.428], [4.785, 4.361, 5.316], [6.442, 9.963, 10.393], [0.832, 1.969, 9.795], [5.349, 2.667, 10.952], [0.337, 0.484, 9.433], [9.567, 6.902, 5.672], [9.99, 4.236, 10.178], [8.017, 2.3, 12.552], [7.516, 6.765, 11.311], [9.976, 4.324, 5.641], [4.895, 9.647, 8.361], [7.15, 6.618, 8.274], [6.222, 2.207, 5.479], [4.59, 7.805, 14.305], [1.298, 7.57, 10.422], [7.487, 4.775, 5.207], [0.604, 3.731, 7.765], [3.409, 4.463, 6.199], [5.507, 8.925, 7.042], [6.265, 3.812, 5.766], [6.213, 0.904, 14.311], [4.598, 8.563, 11.785], [0.049, 7.833, 8.062], [9.005, 6.255, 11.784], [2.859, 7.511, 6.661], [10.013, 9.107, 13.126], [9.984, 9.557, 6.061], [8.969, 3.626, 12.51], [9.77, 0.587, 6.554], [8.672, 3.412, 21.302], [1.679, 8.663, 21.308], [6.923, 10.077, 21.787], [3.423, 1.017, 23.316], [0.043, 4.58, 19.584], [3.421, 5.902, 18.11], [1.6, 3.151, 19.276], [5.174, 2.164, 22.89], [6.131, -0.128, 13.021], [8.603, 1.779, 17.631], [3.428, 8.708, 23.267], [-0.184, 0.571, 17.771], [3.465, 7.25, 19.562], [1.676, 5.941, 21.499], [6.925, 6.268, 23.311], [10.243, 7.285, 19.02], [6.924, 4.827, 21.785], [1.675, 3.413, 21.304], [8.816, 4.7, 17.711], [5.178, 3.41, 21.303], [3.424, 10.076, 21.79], [9.689, 7.27, 16.278], [8.674, 8.661, 21.305], [8.789, 8.889, 15.701], [-0.074, 6.267, 23.313], [5.173, 0.69, 21.501], [6.925, 1.018, 23.311], [3.724, 10.038, 15.954], [-0.018, 5.81, 17.478], [3.317, 2.086, 19.076], [8.674, 2.164, 22.886], [3.426, 3.459, 23.261], [1.793, 6.986, 17.616], [1.677, 7.412, 22.891], [1.675, 0.691, 21.5], [-0.076, 1.019, 23.314], [3.426, 6.266, 23.312], [6.873, 2.019, 19.453], [5.751, 4.654, 14.972], [4.825, 4.447, 17.533], [-0.075, 10.078, 21.789], [3.425, 4.827, 21.785], [8.612, 8.4, 19.3], [-0.024, 2.006, 19.306], [5.205, 3.238, 19.186], [5.253, 8.742, 15.946], [3.652, 6.171, 12.475], [3.438, 9.735, 19.613], [7.069, 7.905, 15.613], [5.175, 7.413, 22.887], [1.675, 2.164, 22.889], [-0.076, 8.709, 23.264], [5.221, 8.337, 19.257], [6.971, 7.328, 18.989], [6.858, 4.486, 19.611], [8.674, 0.688, 21.499], [1.612, 8.459, 19.129], [5.173, 8.661, 21.302], [6.945, 0.652, 18.007], [5.329, 1.863, 17.441], [5.175, 5.939, 21.496], [1.568, 9.911, 17.71], [6.922, 8.71, 23.261], [3.432, 4.573, 19.704], [6.925, 3.461, 23.263], [6.748, 0.014, 15.575], [-0.078, 3.46, 23.26], [-0.076, 4.828, 21.786], [8.675, 7.413, 22.89], [8.676, 5.94, 21.499], [-0.147, 9.801, 19.598], [8.645, 3.31, 19.135], [0.529, 7.408, 12.364], [0.951, 0.902, 12.819], [1.931, 4.397, 17.59], [8.53, 9.593, 17.613], [0.281, 4.543, 15.781], [4.658, 3.122, 15.827], [2.642, 3.384, 15.142], [6.996, 9.858, 19.708], [3.373, 6.111, 10.123], [2.056, 3.099, 12.657], [6.872, 5.798, 16.893], [5.456, 9.696, 17.799], [10.074, -0.071, 15.796], [3.516, 0.423, 17.831], [4.79, 1.59, 14.47], [5.255, 4.989, 13.118], [4.77, 7.266, 17.303], [1.713, 10.137, 14.814]]}, "run_times": ["melt and quench of 2 cells with the learned potential PET-MAD, 64 runs (162 atoms): 3,182 to 5,678 s each on 4 vCPUs (AMD EPYC, Intel Xeon).", "r²SCAN relaxation, 128 runs (162 atoms): 132 to 921 s each on 16 vCPUs (AMD EPYC, Intel Xeon).", "HSE06 single point, 4 runs (162 atoms): 503 to 770 s each on 16 vCPUs (AMD EPYC)."]}